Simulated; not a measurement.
{"formula": "CdZnO2", "space_group": "Pmn2_1", "property": "lattice thermal conductivity", "of": {"temperature_K": 600}, "method": {"name": "the phonons' Boltzmann equation with three-phonon, four-phonon and isotope scattering, and wave-like tunnelling between branches, on forces from r²SCAN", "program": "The DFT code, phono3py 4.13 and FourPhonon 1.3, with our own scripts for the force constants", "known_error": "In our tests near 300 K, some in PBEsol, crystals that were too anharmonic for this method or had imaginary modes came out at 0.3 to 4 times the measured value."}, "notes": ["Cd and Zn are ordered here on sites with like surroundings, over which a real sample may mix them at random. The conductivity is the ordered model's. Scattering by disorder is left out, so the disordered alloy's may be several times lower, above all where it mixes unlike masses.", "An element's sites are numbered in the order in which the structure lists them.", "Wavevectors q are in the reciprocal axes of the conventional cell.", "The remaining notes are on the crystal's structure and ground state.", "The gap of an oxide of Zn, Cd, In or tetravalent Sn in r²SCAN is often half the real one."], "caution": "Some of these results are doubtful; see the notes after them.", "values": {"conductivity_W_per_m_K": null}, "structure": {"cell": {"a": 3.366, "b": 6.925, "c": 4.734}, "sites": [["Cd", "2a", 0, 0.1399, 0], ["Zn", "2a", 0, 0.6143, 0.0076], ["O", "2a", 0, 0.3991, 0.7321], ["O", "2a", 0, 0.8571, 0.7968]], "relaxed_in": "r²SCAN", "starting_structure": "a calculated one from the Alexandria database"}, "ground_state": {"method": "r²SCAN", "program": "dft", "energy_above_hull_meV_per_atom": 66, "magnetic_order": "none"}, "notes_on_the_results": {"notes": ["The conductivity isn't settled, since in displacements as large as thermal motion's at 600 K the cubic forces are 32.7% of the harmonic ones, and we trust force constants of the lattice at rest only up to 30%. Its phonons' widths are on average 3.0% of their frequencies. The fitted force constants give no imaginary phonon.", "The solution itself came to 4.39 W/(m K), as a mean over directions. That and the figures below may be far off, and count as no values. In our tests, crystals that were too anharmonic mostly came out at 0.4 to 0.9 times their measured conductivities, but CuI at 4 times. The force constants were fitted to the forces in 178 randomly displaced supercells, with Born charges found by perturbation theory with r²SCAN.", "By direction, the solution came to 5.47 W/(m K) along a, 3.91 along b and 3.78 along c.", "The heat capacity is 2.85 MJ/(m³ K). In displacements as large as classical thermal motion's, the cubic forces are 33% of the harmonic ones. The strongest bonds set that figure, which says little of a loosely held atom. Over all the modes, most of which carry little heat, the phonons' widths are on average 3.0% of their frequencies. Four-phonon collisions make 24% of the scattering of those that carry the heat.", "Half of the heat is carried by phonons below 54 cm⁻¹, and nine tenths below 155, in a spectrum that reaches 539 and whose widest gap runs from 236 to 341. Half is carried by free paths of over 13 nm, in modes that hold 2.3% of the heat capacity. Half is carried by phonons that are faster than 2.2 km/s, and half by those that live longer than 6.2 ps. These medians follow whichever modes still carry the heat, so more scattering can raise them.", "By frequency, in steps of 20 cm⁻¹ from zero, the shares of the heat are 9, 22, 24, 12, 8, 8, 4, 3, 4 and 2%, with 4% above 200. By branch, counted from the lowest at each wavevector, the first 6 carry 18, 27, 17, 7, 4 and 5%, and the other 18 together 23%.", "These are the 8 modes with the largest shares of the heat on this mesh of 1,309 wavevectors, each with its number of equivalent wavevectors, its frequency, speed and lifetime, and their joint share: branch 2 at q = (1/17, 0, 0), ×2, 17 cm⁻¹, 2.9 km/s, 120 ps, 2.3%; branch 2 at q = (0, 1/7, 0), ×2, 22 cm⁻¹, 3.1 km/s, 79 ps, 2.2%; branch 3 at q = (1/17, 0, 0), ×2, 29 cm⁻¹, 4.7 km/s, 39 ps, 2.0%; branch 2 at q = (1/17, 1/7, 1/11), ×8, 32 cm⁻¹, 3.0 km/s, 24 ps, 1.8%; branch 3 at q = (1/17, 0, 1/11), ×4, 45 cm⁻¹, 4.6 km/s, 15 ps, 1.4%; branch 3 at q = (0, 1/7, 0), ×2, 35 cm⁻¹, 5.0 km/s, 19 ps, 1.4%; branch 3 at q = (0, 1/7, 1/11), ×4, 53 cm⁻¹, 5.4 km/s, 10 ps, 1.4%; branch 3 at q = (1/17, 1/7, 0), ×4, 43 cm⁻¹, 4.5 km/s, 15 ps, 1.4%. The modes nearest Γ also stand for the longer waves that the mesh misses, so their shares, and those of the lowest frequencies, depend on the mesh. The four-phonon rates are sampled at random, so the lifetime and share of a mode that is scattered mostly that way can be far off.", "It would be 35% higher without four-phonon scattering, 1% higher with one isotope of each element, and 3% lower by relaxation times, which treat every collision as resisting the flow. Tunnelling between modes gives 6% of it, or 0.25 W/(m K), which is left out of the shares of the heat above. Our own correction for the longest sound waves, which phono3py's mesh samples poorly, gives 9% of the conductivity. In grains of 100 nm, whose walls scatter every phonon, it is 3.48 W/(m K), or 79% as much. That includes 0.26 W/(m K) of tunnelling, which was calculated again with the walls' scattering added to the modes' widths. Of the heat in those grains, tunnelling aside, half is carried below 66 cm⁻¹ and nine tenths below 168, and the lowest three branches carry 53%. With tunnelling, the conductivity within such a grain is 4.40 W/(m K) along a, 3.08 along b and 2.95 along c. Tunnelling isn't calculated again for the mean values without four-phonon scattering and with one isotope of each element, but is held at 0.25 W/(m K).", "By the fitted force constants, the lowest optical mode at Γ is 56 cm⁻¹, moving the atoms mostly along a, with 84% of its kinetic energy on Cd; and the lowest mode of the waves that double the cell, at q = (0, 1/2, 0), is 34 cm⁻¹, moving the atoms mostly along a, with 84% of its kinetic energy on Cd and 11% on O (10% on O2). Under 40 cm⁻¹ the fit can be off by tens of cm⁻¹, and can hide a weak instability. A mode can be low because its atoms are heavy, so these shares needn't show which atom is held most loosely.", "A separate calculation of its harmonic spectrum, by frozen waves, found no imaginary mode at its own wavevectors.", "The remaining notes are on the crystal's structure and ground state.", "Another structure of this formula, one from Alexandria in space group Pna2_1, lies 25 meV per atom below the crystal."]}, "run_times": {"this_property": ["Drawing of randomly displaced supercells: 2 s on 4 vCPUs (AMD EPYC).", "r²SCAN single point, 182 runs: from 8 s (32 atoms, 36 k-points) to 35 s (40 atoms, 45 k-points) on 16 vCPUs, summing to 49 min.", "r²SCAN DFPT permittivity and Born charges with their ground state (8 atoms, 336 k-points, further k-points of its own for the field's response): 53 s on 16 vCPUs (AMD EPYC).", "phono3py and FourPhonon, phonon Boltzmann transport with three-phonon scattering and randomly sampled four-phonon processes, after a fit of force constants to given forces (8 atoms, 1,309 three-phonon q-points): 3.0 min on 16 vCPUs (AMD EPYC).", "Together these used 14 vCPU-hours."]}}